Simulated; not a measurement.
{"title": "Next cycle's ligand exchange, on α-cristobalite SiO₂(101) with 4.9 single silanols per nm²: first AlMe₃ monomer binds at O–H and loses Me as CH₄; then H₂O replaces the grafted group's Me with OH, releasing CH₄ (twice); and in this step ZrCl₄ binds at the grafted group's O–H and loses Cl as HCl", "sort": "next cycle's ligand exchange", "process": "Steps of this sort occur in a precursor's half-cycle of atomic layer deposition. These molecules and this surface are one of many combinations that were calculated for comparison, and need not be a working process.", "equation": "Al–O–H* + ZrCl₄ → Al–O–ZrCl₃* + HCl", "notation": "A star marks what is bound to the surface. The atoms before a grafted atom count the surface's hydrogens that its ligands have taken, and it may be bonded to more. Me is methyl.", "surface": "α-cristobalite SiO₂(101) with 4.9 single silanols per nm², carrying the product of O–H* + AlMe₃ → O–AlMe₂* + CH₄, and then of O–AlMe₂* + H₂O → O–AlMe(OH)* + CH₄, and then of O–AlMe(OH)* + H₂O → O–Al(OH)₂* + CH₄. Its Al atom is bonded to one O and one OH of the face's own", "molecules": ["AlMe₃, trimethylaluminium (TMA)", "H₂O, water", "ZrCl₄, zirconium tetrachloride", "HCl, hydrogen chloride"], "series": [{"series": "on α-cristobalite SiO₂(101) with 4.9 single silanols per nm²: first AlMe₃ monomer binds at O–H and loses Me as CH₄; then H₂O replaces the grafted group's Me with OH, releasing CH₄ (twice); and in this step MCl₄ binds at the grafted group's O–H and loses Cl as HCl", "what_changes": "the central atom M", "here": "Zr"}, {"series": "on α-cristobalite SiO₂(101) with 4.9 single silanols per nm²: first AlMe₃ monomer binds at O–H and loses Me as CH₄; then H₂O replaces the grafted group's Me with OH, releasing CH₄ (twice); and in this step ZrL₄ binds at the grafted group's O–H and loses L as HL", "what_changes": "the ligand L", "here": "Cl"}, {"series": "on α-cristobalite SiO₂(101) with 4.9 single silanols per nm², at a grafted M–OH: ZrCl₄ binds at O–H and loses Cl as HCl", "what_changes": "the hydroxide or amide that is grafted beneath", "here": "Al(OH)₂"}], "method": {"slab": "The slab was cut from the bulk crystal, with two sheets of tetrahedra. Its lowest layers are held at the bulk's places, and their cut bonds are capped with H. Its top was annealed with the learned potential PET-MAD-S 1.6, and r²SCAN+rVV10 then chose among several forms. The cell has r²SCAN+rVV10's own lattice constants. For this record DFT relaxed all but the 40 held atoms of the slab's 116 (AlSi₃₂H₁₇O₆₆), in a periodic cell of 12.86 by 12.86 Å at 99° (1.63 nm²) that is 27.5 Å high. Any DFT that went into making the slab beforehand, as for its lattice constants, was done in our DFT code, another plane-wave PAW code.", "dft": "Plane-wave PAW DFT in VASP 6.6.1, with a cutoff of 500 eV, the Γ point alone, Gaussian smearing of 0.01 eV and a dipole correction. Each gas is one molecule in a box, at the same cutoff. The PAW datasets are VASP's Al, Cl_h, H_GW, O_GW_new, Si and Zr_sv_GW, whose projectors are applied in real space on slabs. Structures were converged on r²SCAN+rVV10's own forces, to 0.03 eV/Å unless a doubt says otherwise, by our optimiser, in which a learned potential only chooses the next point. Each energy is then a single point from a fresh start, with its total moment held at a whole number. Where a closed shell on a slab had orbitals that polarise easily, or a narrow gap, a start with opposed moments was tried too, and a triplet if that won, if the gap was narrow or, in r²SCAN+rVV10, if one atom had filled and empty levels close together. A molecule with a small gap was tried at other total moments. Other methods began from r²SCAN+rVV10's moments, and on a slab kept an open shell's total. The lowest state is given, and that search can miss a lower one. The values in HSE06-D3(BJ), rev-vdW-DF2 and RPBE are such single points on r²SCAN+rVV10's structures, and not those methods' own minima or saddles. RPBE has no dispersion term, so can put a state that dispersion binds, as it does a large adsorbed molecule, far too high. Short launches in RPBE start each run, seed its spins, and print the charges of r²SCAN+rVV10's orbitals, which they then hold still. Their energies and forces, of which VASP can warn, aren't used.", "search": "Paths were searched with the potential PET-MAD (PET-MAD-S 1.6, learned from r²SCAN without spin), with D3(BJ) added. From 6 choices of reacting atoms it relaxed 224 poses with the bonds half made, tried to climb from 32 of them to saddles, and drove the bonds from 20 other starts, and found 42 paths, repeats included. The choices were of these sorts: at an OH bonded to one Al, with that group's own hydrogen; at an OH bonded to one Al, with the proton of a neighbour, an OH bonded to one Al. A second learned potential made 173 further searches for saddles and relaxed 200 poses of the adsorbed gas. The path that is given began as the second potential's proposal. 10 of the lowest paths were then tried in DFT. The record gives one that runs downhill from the gas if there is one, and otherwise the lowest, preferring those without side reactions. Each saddle has a negative curvature in DFT, and was followed down on both sides. A lower path, or another reaction altogether, may exist. Any barrier between the gas and the path's start wasn't searched for in DFT.", "zero_point_terms": "They are harmonic, from the vibrations of 8 atoms at and around the reacting bonds, with all the others held. Each is for r²SCAN+rVV10's own states, and needn't suit a method whose value is between others. DFT's are from central differences of 0.03 Å, which soften the turning of an X–H, so that a free H₂'s or HF's reads up to about 200i cm⁻¹. "}, "known_errors": ["This sort of step missed our check against measurements. Against 4 measured apparent activation energies, of silanes with silica's OH and of water with Al–CH₃, with zero-point terms added, r²SCAN+rVV10 was off by 0.27 eV on average (31% of their mean size), and too low in 2. On the same structures the error was 0.26 eV (30%) in HSE06-D3(BJ), 0.28 eV (33%) in rev-vdW-DF2, 0.48 eV (56%) in RPBE. Of 5 differences over 0.3 eV between those cases, r²SCAN+rVV10 had the right sign in 3, and was off by 0.45 eV (55%) on average. One reference was measured in supercritical CO₂, and one is our slope through two measured rates. No barrier of a metal precursor, or on a nitride, was checked. As a rough test of energies, one molecule's ligand exchanges in r²SCAN+rVV10 released this share of a whole cycle's measured heat, which includes the film's condensation: 72% for Al₂O₃. These checks, and any counts of repeated searches, are from calculations in our DFT code, another code. On our DFT code's structures for 81 cases, VASP's barriers and energies differed from that code's by a mean 0.016 eV in r²SCAN+rVV10 (1.4% of their mean size), by 0.009 eV or less in HSE06-D3(BJ) and RPBE (under 1%), and by 0.031 eV in rev-vdW-DF2 (3%). In the 38 quickest of 64 cases that were repeated whole, r²SCAN+rVV10's values differed by a median 0.013 eV (1%). But three of those searches ended with another path or site, and had values up to fourfold, or 1.5 eV, apart.", "In 97 random steps of this kind, searched with one potential, a second search with twice the tries found a path more than 0.1 eV lower, or one with no barrier, in 16, where barriers averaged 0.9 eV. Three slower ones hadn't ended, and neither search can find a mechanism that wasn't among its routes.", "In our DFT code, a finer k-mesh moved barriers and reaction energies by under 0.01 eV on average (under 1%), and by 0.17 eV at most.", "Energies are electronic ones, extrapolated to no smearing, with no zero-point, thermal or entropy terms and no spin–orbit coupling. They hold for this slab and coverage, and the slab's size wasn't varied for this case."], "doubts": ["Some of these results are doubtful; see the notes after them."], "reacting_bonds": {"site_and_mechanism": "at an OH bonded to one Al, with that group's own hydrogen", "bonds_to_form": ["H116–Cl118", "Zr117–O114"], "bonds_to_break": ["O114–H116"], "bonds_free_to_break_or_stay": ["Zr117–Cl118"]}, "outcome": "One saddle was found on the path. The path's largest rise is from the adsorbed complex to the products apart.", "values": [{"quantity": "barrier", "definition": "The energy of the saddle less that of the adsorbed complex. The path itself starts 0.03 eV above the latter, and no barrier between those two was calculated.", "eV": {"r²SCAN+rVV10": 1.07, "HSE06-D3(BJ)": 1.04, "rev-vdW-DF2": 0.98, "RPBE": 0.82}, "agreement": "The slab's 3 methods with dispersion span 0.09 eV, or 8% of r²SCAN+rVV10's value.", "zero_point_term_to_add_eV": {"r²SCAN+rVV10": -0.13}}, {"quantity": "saddle's energy from the gas", "definition": "The energy of the saddle less that of the reactants apart. It's negative where the saddle lies below the gas's level.", "eV": {"r²SCAN+rVV10": -0.72, "HSE06-D3(BJ)": -0.76, "rev-vdW-DF2": -0.59, "RPBE": 0.44}, "agreement": "The slab's 3 methods with dispersion agree on the sign, and span 0.17 eV, or 24% of r²SCAN+rVV10's value. RPBE, without dispersion, has the opposite sign to r²SCAN+rVV10.", "zero_point_term_to_add_eV": {"r²SCAN+rVV10": -0.07}}, {"quantity": "reverse barrier", "definition": "The energy of the saddle less that of the path's end.", "eV": {"r²SCAN+rVV10": 0.23, "HSE06-D3(BJ)": 0.24, "rev-vdW-DF2": 0.22, "RPBE": 0.17}, "agreement": "The slab's 3 methods with dispersion span 0.02 eV, or 9% of r²SCAN+rVV10's value.", "zero_point_term_to_add_eV": {"r²SCAN+rVV10": -0.04}}, {"quantity": "largest rise", "definition": "Each method's own largest rise from one state to a later one, between the reactants and the products, among the states that it calculated. In r²SCAN+rVV10 it's from the adsorbed complex to the products apart.", "eV": {"r²SCAN+rVV10": 1.3, "HSE06-D3(BJ)": 1.19, "rev-vdW-DF2": 1.17, "RPBE": 0.82}, "agreement": "The slab's 3 methods with dispersion span 0.13 eV, or 10% of r²SCAN+rVV10's value.", "zero_point_term_to_add_eV": {"r²SCAN+rVV10": -0.14}}, {"quantity": "adsorption energy", "definition": "The energy of the adsorbed complex less that of the reactants apart. It's negative where the gas binds, before it reacts. Only places near the reacting sites were searched.", "eV": {"r²SCAN+rVV10": -1.79, "HSE06-D3(BJ)": -1.81, "rev-vdW-DF2": -1.57, "RPBE": -0.38}, "agreement": "The slab's 3 methods with dispersion agree on the sign, and span 0.24 eV, or 13% of r²SCAN+rVV10's value. RPBE, without dispersion, has the same sign as r²SCAN+rVV10.", "zero_point_term_to_add_eV": {"r²SCAN+rVV10": 0.05}}, {"quantity": "reaction energy", "definition": "The energy of the products apart less that of the reactants apart. It's negative where the step releases energy. The surface after was relaxed from this path's end, and may not be in its lowest form.", "eV": {"r²SCAN+rVV10": -0.49, "HSE06-D3(BJ)": -0.61, "rev-vdW-DF2": -0.4, "RPBE": 0.21}, "agreement": "The slab's 3 methods with dispersion agree on the sign, and span 0.21 eV, or 43% of r²SCAN+rVV10's value. RPBE, without dispersion, has the opposite sign to r²SCAN+rVV10.", "zero_point_term_to_add_eV": {"r²SCAN+rVV10": -0.09}}, {"quantity": "reaction energy to the lowest product found", "definition": "The same equation's energy, to the lowest product of a separate search over sites and conformers, which a learned potential proposed and DFT relaxed. No path to that product was calculated. This case's series take this value. Its route or site, before it relaxed: at an OH on Al, with the proton of a neighbour, an OH bonded to one Al and one Si, with the protons on and beside the graft free to move. In it O97 is bonded to H115 and Si73; O103 is bonded to Si81 and Al110; O104 is bonded to H107 and Si82; H107 is bonded to O104; O111 is bonded to H113, Al110 and Zr117; H113 is bonded to O111; O114 is bonded to H116, Al110 and Zr117; H115 is bonded to O97; H116 is bonded to O114; Zr117 is bonded to O111, O114, Cl120, Cl121 and Cl118.", "eV": {"r²SCAN+rVV10": -0.98, "HSE06-D3(BJ)": -1.02, "rev-vdW-DF2": -0.86, "RPBE": -0.53}, "agreement": "The slab's 3 methods with dispersion agree on the sign, and span 0.16 eV, or 16% of r²SCAN+rVV10's value. RPBE, without dispersion, has the same sign as r²SCAN+rVV10."}, {"quantity": "reaction energy before anything leaves", "definition": "The energy of the path's end less that of the reactants apart.", "eV": {"r²SCAN+rVV10": -0.94, "HSE06-D3(BJ)": -1.01, "rev-vdW-DF2": -0.81, "RPBE": 0.28}, "agreement": "The slab's 3 methods with dispersion agree on the sign, and span 0.20 eV, or 21% of r²SCAN+rVV10's value. RPBE, without dispersion, has the opposite sign to r²SCAN+rVV10.", "zero_point_term_to_add_eV": {"r²SCAN+rVV10": -0.04}}, {"quantity": "desorption energy of what leaves", "definition": "The energy of the products apart less that of the path's end. It includes the surface's relaxation afterwards, and no barrier to it was searched for.", "eV": {"r²SCAN+rVV10": 0.45, "HSE06-D3(BJ)": 0.39, "rev-vdW-DF2": 0.41, "RPBE": -0.07}, "agreement": "The slab's 3 methods with dispersion agree on the sign, and span 0.06 eV, or 13% of r²SCAN+rVV10's value. RPBE, without dispersion, has the opposite sign to r²SCAN+rVV10.", "zero_point_term_to_add_eV": {"r²SCAN+rVV10": -0.05}}], "rate_constants": {"about": "log₁₀ of rates in s⁻¹ over one saddle at one site, by harmonic transition-state theory. Each takes its method's energies, and r²SCAN+rVV10's quantum vibrations of the atoms that the zero-point terms cover, with those under 50 cm⁻¹ raised to that. The spread is that of the methods with dispersion. It isn't the whole error, since tunnelling, other paths, anharmonic motion and the other atoms' entropy are left out. None is given where a barrier is too low for the theory, or from a molecule that the method binds by under 3kT. They haven't been checked against measurements, and aren't rates of growth or etching.", "tables": [{"of": "From the adsorbed complex over the saddle. The molecule can desorb instead, so this doesn't rank gases by how readily they react. The products lie above this saddle, so the whole step can be far slower.", "rates": [{"celsius": 100, "log10_per_second": {"r²SCAN+rVV10": -0.1, "HSE06-D3(BJ)": 0.4, "rev-vdW-DF2": 1.2, "RPBE": 3.3}, "spread_in_decades": 1.3}, {"celsius": 200, "log10_per_second": {"r²SCAN+rVV10": 2.7, "HSE06-D3(BJ)": 3.0, "rev-vdW-DF2": 3.7, "RPBE": 5.4}, "spread_in_decades": 1.0}, {"celsius": 300, "log10_per_second": {"r²SCAN+rVV10": 4.5, "HSE06-D3(BJ)": 4.8, "rev-vdW-DF2": 5.3, "RPBE": 6.7}, "spread_in_decades": 0.8}, {"celsius": 400, "log10_per_second": {"r²SCAN+rVV10": 5.7, "HSE06-D3(BJ)": 6.0, "rev-vdW-DF2": 6.4, "RPBE": 7.6}, "spread_in_decades": 0.7}]}, {"of": "Backwards from the path's end over the saddle. The molecule can desorb instead, so this doesn't rank gases by how readily they react.", "rates": [{"celsius": 100, "log10_per_second": {"r²SCAN+rVV10": 10.0, "HSE06-D3(BJ)": 9.7, "rev-vdW-DF2": 10.0, "RPBE": null}, "spread_in_decades": 0.3}, {"celsius": 200, "log10_per_second": {"r²SCAN+rVV10": 10.5, "HSE06-D3(BJ)": 10.3, "rev-vdW-DF2": 10.5, "RPBE": null}, "spread_in_decades": 0.2}, {"celsius": 300, "log10_per_second": {"r²SCAN+rVV10": 10.9, "HSE06-D3(BJ)": 10.7, "rev-vdW-DF2": 10.9, "RPBE": null}, "spread_in_decades": 0.2}, {"celsius": 400, "log10_per_second": {"r²SCAN+rVV10": 11.1, "HSE06-D3(BJ)": 11.0, "rev-vdW-DF2": 11.1, "RPBE": null}, "spread_in_decades": 0.1}]}]}, "notes": ["In the search for the lowest product the protons around the graft could move. So its bridging O usually keeps an H, with a neighbouring group having lost one instead, and the graft can gain a further bond to the surface. The equation shows neither.", "HSE06-D3(BJ)'s exact exchange is on VASP's coarser grid (PRECFOCK = Fast). "], "states": {"about": "All of these are r²SCAN+rVV10's, unless a key names another method. An atom's number is its place in the cell, and a bonded neighbour is any atom within about 1.3 times the sum of the covalent radii, which at a saddle can be a mere contact. Energies count from the surface before the step, with any arriving gas far away. An imaginary wavenumber is from DFT's curvature along a direction that the optimiser's model gave, so its size is roughly a lower limit. Stiff vibrations are the harmonic ones above 1300 cm⁻¹, of the atoms around the reacting bonds alone. A slab's gap and edges are those of the whole thin slab at its k-points, surface states and underside included, so they aren't the material's own. Where a molecule has no bound empty level, its LUMO is a state of its box. The dipole is the whole cell's, and is positive where its positive end is on top. Bader's charges are from VASP's smooth valence density, in basins that critic2 found, and in tests lay up to 0.23 e from those of our DFT code (about 6% of Si's, and 10% of H's). ", "in_order": [{"state": "the surface before the step", "is": "a minimum", "lengths_Å": {"O114–H116": 0.96}, "stiff_vibrations_per_cm": [3888], "bonded_neighbours_Å": {"O114": "H116 0.96, Al110 1.72", "H116": "O114 0.96"}, "bader_charges_e": {"O114": -1.45, "H116": 0.63}, "gap_eV": {"r²SCAN+rVV10": 6.17, "HSE06-D3(BJ)": 7.22}, "band_edges_from_the_vacuum_eV": {"r²SCAN+rVV10": {"highest_filled": -7.56, "lowest_empty": -1.39}, "HSE06-D3(BJ)": {"highest_filled": -8.48, "lowest_empty": -1.26}}, "dipole_e_Å": 0.16}, {"state": "the arriving gas", "is": "a molecule of ZrCl₄", "lengths_Å": {"Zr117–Cl118": 2.32}, "bonded_neighbours_Å": {"Zr117": "Cl120 2.32, Cl119 2.32, Cl118 2.32, Cl121 2.32", "Cl118": "Zr117 2.32"}, "bader_charges_e": {"Zr117": 2.34, "Cl118": -0.58}, "homo_lumo_gap_eV": {"r²SCAN+rVV10": 5.3, "HSE06-D3(BJ)": 6.2}}, {"state": "the adsorbed complex", "is": "a minimum off the path, the lowest that was found with the gas whole, which may lie at another site", "energy_eV": -1.79, "lengths_Å": {"Zr117–Cl118": 2.5, "Zr117–O114": 2.27, "Zr117–O97": 2.43}, "stiff_vibrations_per_cm": [3693], "bonded_neighbours_Å": {"O97": "H115 0.99, Si73 1.67, Zr117 2.43", "O114": "H116 0.97, Al110 1.79, Zr117 2.27", "Zr117": "O114 2.27, O97 2.43, Cl121 2.34, Cl120 2.37, Cl119 2.40, Cl118 2.50", "Cl118": "Zr117 2.50"}, "bader_charges_e": {"O97": -1.51, "O114": -1.46, "Zr117": 2.47, "Cl118": -0.65, "sum over the atoms from the gas": -0.02}, "gap_eV": {"r²SCAN+rVV10": 4.69, "HSE06-D3(BJ)": 5.61}, "dipole_e_Å": -0.56, "other_bonds_since_the_reactants": "O97–Zr117 formed"}, {"state": "the path's start", "is": "a minimum", "energy_eV": -1.75, "lengths_Å": {"H116–Cl118": 2.56, "Zr117–O114": 2.26, "O114–H116": 0.97, "Zr117–Cl118": 2.39}, "other_bonds_since_the_reactants": "O97–Zr117 formed"}, {"state": "the saddle", "is": "a saddle", "energy_eV": -0.72, "lengths_Å": {"H116–Cl118": 1.36, "Zr117–O114": 1.96, "O114–H116": 1.61, "Zr117–Cl118": 2.75}, "angles_deg": {"O114–H116–Cl118": 141, "Zr117–Cl118–H116": 63, "H116–O114–Zr117": 86, "Cl118–Zr117–O114": 71}, "stiff_vibrations_per_cm": [2013], "bonded_neighbours_Å": {"O114": "Al110 1.75, Zr117 1.96", "H116": "Cl118 1.36", "Zr117": "O114 1.96, O97 2.50, Cl120 2.33, Cl121 2.44, Cl119 2.44, Cl118 2.75", "Cl118": "H116 1.36, Zr117 2.75"}, "bader_charges_e": {"O114": -1.39, "H116": 0.45, "Zr117": 2.48, "Cl118": -0.44}, "gap_eV": {"r²SCAN+rVV10": 4.59, "HSE06-D3(BJ)": 5.56}, "dipole_e_Å": -0.33, "other_bonds_since_the_reactants": "O97–Zr117 formed"}, {"state": "the path's end", "is": "a minimum", "energy_eV": -0.94, "lengths_Å": {"H116–Cl118": 1.31, "Zr117–O114": 1.89, "O114–H116": 3.48, "Zr117–Cl118": 2.81}, "stiff_vibrations_per_cm": [2550], "bonded_neighbours_Å": {"O114": "Al110 1.74, Zr117 1.89", "H116": "Cl118 1.31", "Zr117": "O114 1.89, O97 2.38, Cl120 2.34, Cl119 2.47, Cl121 2.56, Cl118 2.81", "Cl118": "H116 1.31, Zr117 2.81"}, "bader_charges_e": {"O114": -1.35, "H116": 0.4, "Zr117": 2.49, "Cl118": -0.36}, "gap_eV": {"r²SCAN+rVV10": 4.56, "HSE06-D3(BJ)": 5.54}, "dipole_e_Å": -0.54, "other_bonds_since_the_reactants": "O97–Zr117 formed"}, {"state": "the surface after the step", "is": "a minimum", "lengths_Å": {"Zr117–O114": 1.86}, "bonded_neighbours_Å": {"O114": "Al110 1.74, Zr117 1.86", "Zr117": "O114 1.86, O97 2.37, Cl120 2.35, Cl121 2.43, Cl119 2.49"}, "bader_charges_e": {"O114": -1.32, "Zr117": 2.46}, "gap_eV": {"r²SCAN+rVV10": 4.85, "HSE06-D3(BJ)": 5.81}, "band_edges_from_the_vacuum_eV": {"r²SCAN+rVV10": {"highest_filled": -8.2, "lowest_empty": -3.35}, "HSE06-D3(BJ)": {"highest_filled": -8.83, "lowest_empty": -3.03}}, "dipole_e_Å": -0.35, "other_bonds_since_the_reactants": "O97–Zr117 formed"}, {"state": "the leaving gas", "is": "a molecule of HCl", "lengths_Å": {"H116–Cl118": 1.28}, "stiff_vibrations_per_cm": [2973], "bonded_neighbours_Å": {"H116": "Cl118 1.28", "Cl118": "H116 1.28"}, "bader_charges_e": {"H116": 0.29, "Cl118": -0.29}, "homo_lumo_gap_eV": {"r²SCAN+rVV10": 7.8, "HSE06-D3(BJ)": 8.31}}]}, "structures": {"about": "Positions in Å of the reacting groups and the atoms that hold them, with the vacuum along +z. The slab is periodic in its plane, so two bonded atoms may be printed a cell apart. The minima and saddles are r²SCAN+rVV10's.", "the path's start": "O97 5.31 8.05 13.91; Al110 2.91 11.54 14.86; O114 3.20 9.97 15.65; H116 2.37 9.47 15.68; Zr117 4.63 8.31 16.23; Cl118 2.78 6.94 15.57; Cl119 6.31 10.19 15.96; Cl120 4.14 8.64 18.49; Cl121 6.34 6.70 16.50", "the saddle": "O97 5.09 7.83 14.03; Al110 2.90 11.49 14.88; O114 3.31 9.96 15.62; H116 2.31 8.70 15.61; Zr117 4.64 8.70 16.33; Cl118 2.27 7.37 15.90; Cl119 6.55 10.17 15.94; Cl120 4.34 9.09 18.61; Cl121 5.70 6.51 16.55", "the path's end": "O97 5.04 7.85 13.95; Al110 2.90 11.45 14.89; O114 3.33 9.92 15.60; H116 1.86 6.93 14.58; Zr117 4.51 8.55 16.16; Cl118 2.47 6.67 15.71; Cl119 6.45 10.07 15.99; Cl120 4.04 8.46 18.45; Cl121 6.06 6.52 16.22"}, "notes_on_the_results": {"doubts": ["The prepared hydroxide is metastable. "]}, "run_times": ["search for the lowest product with the learned potential PET-MAD and D3(BJ), 4 runs (121 to 125 atoms): 518 to 918 s each on 16 vCPUs (AMD EPYC).", "first guesses at the step's saddles with the learned potential PET-MAD and D3(BJ), 4 runs (121 to 125 atoms): 334 to 588 s each on 16 vCPUs (AMD EPYC, Intel Xeon).", "relaxations with a learned potential, and not DFT, 5 runs (116 to 121 atoms): 41 to 80 s each on one shared H100.", "checks of the proposed structures with the learned potential PET-MAD and D3(BJ), 5 runs (121 to 125 atoms): 42 to 296 s each on 8 vCPUs (AMD EPYC, Intel Xeon).", "r²SCAN+rVV10 relaxation in VASP, with the learned potential PET-MAD choosing the steps (112 atoms): 765 s on 16 vCPUs (AMD EPYC).", "r²SCAN+rVV10 single point in VASP, after a rough start in RPBE, 29 runs (112 to 121 atoms): 222 to 3,413 s each on 32 vCPUs (AMD EPYC, Intel Xeon).", "r²SCAN+rVV10 relaxation of a molecule in VASP, with the learned potential PET-MAD choosing the steps, 4 runs (2 to 13 atoms): 92 to 1,055 s each on 8 vCPUs (AMD EPYC, Intel Xeon).", "r²SCAN+rVV10 single point of a molecule in VASP, after a rough start in RPBE, 4 runs (2 to 13 atoms): 86 to 165 s each on 8 vCPUs (AMD EPYC, Intel Xeon).", "r²SCAN+rVV10 relaxation in VASP, with the learned potential PET-MAD choosing the steps, 25 runs (116 to 121 atoms): 248 to 2,267 s each on 32 vCPUs (AMD EPYC, Intel Xeon).", "search for the step's paths with the learned potential PET-MAD and D3(BJ) (121 atoms): 3,363 s on 16 vCPUs (Intel Xeon).", "searches for saddles and their ends with a learned potential, and not DFT, 3 runs (121 atoms): 17 to 179 s each on one shared H100.", "turning groups about their bonds, with no energies: 3 s on 4 vCPUs (AMD EPYC).", "r²SCAN+rVV10 search for saddles and their ends in VASP, with the learned potential PET-MAD choosing the steps (121 atoms): 13,516 s on 32 vCPUs (AMD EPYC).", "relaxations with the learned potential PET-MAD and D3(BJ), 2 runs (119 atoms): 78 to 180 s each on 16 vCPUs (AMD EPYC, Intel Xeon).", "rev-vdW-DF2 single point in VASP, after a rough start in RPBE, 6 runs (116 to 121 atoms): 359 to 1,468 s each on 16 vCPUs (AMD EPYC, Intel Xeon).", "RPBE single point in VASP, after a rough start in RPBE, 6 runs (116 to 121 atoms): 193 to 1,303 s each on 16 vCPUs (AMD EPYC, Intel Xeon).", "HSE06-D3(BJ) single point in VASP, after a rough start in RPBE, 6 runs (116 to 121 atoms): 458 to 3,781 s each on 32 vCPUs (AMD EPYC, Intel Xeon).", "rev-vdW-DF2 single point of a molecule in VASP, after a rough start in RPBE, 2 runs (2 to 5 atoms): 26 to 103 s each on 8 vCPUs (AMD EPYC).", "RPBE single point of a molecule in VASP, after a rough start in RPBE, 2 runs (2 to 5 atoms): 21 to 34 s each on 8 vCPUs (AMD EPYC, Intel Xeon).", "HSE06-D3(BJ) single point of a molecule in VASP, after a rough start in RPBE, 2 runs (2 to 5 atoms): 30 to 48 s each on 8 vCPUs (AMD EPYC, Intel Xeon).", "r²SCAN+rVV10 force constants by finite differences in VASP, 5 runs (116 to 121 atoms): 2,093 to 9,177 s each on 32 vCPUs (AMD EPYC, Intel Xeon).", "r²SCAN+rVV10 force constants by finite differences in VASP, 2 runs (2 to 5 atoms): 366 to 1,954 s each on 8 vCPUs (AMD EPYC, Intel Xeon)."]}